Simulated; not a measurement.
{"formula": "Mg2Ir2Sn", "space_group": "Immm", "property": "plasma frequency and Fermi velocity", "method": {"name": "r²SCAN", "program": "The DFT code and BoltzTraP2 26.3.1", "known_error": "In our tests on 28 metals, its plasma frequencies missed the measured ones by 13% in the median and were mostly too high, most of all in the magnets Fe and FeSn, at 1.7 and 2.6 times the measured."}, "notes": ["BoltzTraP2 interpolated the bands from 356 irreducible k-points. The sums over the Fermi surface are at 300 K, without spin–orbit coupling. The plasma frequency is Drude's, unscreened. All electrons are taken to have one mean free path λ, which isn't calculated. Correlations that make electrons heavier are left out."], "structure": {"cell": {"a": 4.181, "b": 5.683, "c": 7.645}, "sites": [["Mg", "4i", 0, 0, 0.3027], ["Ir", "4g", 0, 0.2785, 0], ["Sn", "2b", 0, 0.5, 0.5]], "relaxed_in": "r²SCAN", "starting_structure": "a calculated one from the Alexandria database"}, "values": {"plasma_frequency_eV": 5.02, "rms_fermi_velocity_1e5_m_per_s": 6.41, "resistivity_times_mean_free_path_1e-16_ohm_m2": 13.9, "lowest_plasma_frequency_eV": 4.1, "highest_plasma_frequency_eV": 6.06, "resistivity_times_mean_free_path_along_best_axis_1e-16_ohm_m2": 10.3, "resistivity_times_mean_free_path_along_worst_axis_1e-16_ohm_m2": 17.9}, "ground_state": {"method": "r²SCAN", "program": "dft", "energy_above_hull_meV_per_atom": 65, "magnetic_order": "none"}, "notes_on_the_results": {"notes": ["The plasma frequency is 6.06 eV along a, 4.72 along b and 4.10 along c, with a root mean square of 5.02. On their own k-mesh, these sums have 0.43 states per eV and atom at the Fermi level.", "The resistivity times λ is 10.3 × 10⁻¹⁶ Ω m² along a, 15.8 along b and 17.9 along c, with a harmonic mean of 13.9."]}, "run_times": {"this_property": ["r²SCAN single point with band energies, 3 runs (5 atoms, 576 k-points): from 13 s (bands at 356 k-points) to 23 s (bands at 320 k-points) on 4 vCPUs (AMD EPYC), summing to 50 s.", "BoltzTraP2, band interpolation and Boltzmann transport, 2 runs (5 atoms, 4 bands): 9 s (136 irreducible k-points) and 10 s (356 irreducible k-points) on 4 vCPUs (AMD EPYC).", "Together these used 4.6 vCPU-minutes."]}}